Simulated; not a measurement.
{"subject": "Diffusion of one Mo adatom on Ta(110) with Al in a quarter of its top layer", "series": ["Adatoms on Ta(110) with Al in a quarter of its top layer, in which the adatom changes", "Mo adatoms on Ta(110), with a solute in a quarter of its top layer, in which the solute changes"], "substrate": "The cell has Al₄Ta₆₀ and one adatom, in 11.41 × 11.41 Å at 109°, and is 22.5 Å high. It was cut from the bcc crystal (a = 3.294 Å in r²SCAN+rVV10), with close-packed rows along x, and its lowest 32 atoms are held. The added element's arrangement is a chosen model, p(2×2), and wasn't compared with others, such as mixed, clustered or misfitted ones. The clean slab was relaxed in each semilocal method, also from one random shake, which found nothing lower by over 0.02 eV. No other reconstruction was tried, whatever the real face does.", "method": {"r²SCAN+rVV10": "Plane-wave PAW in the DFT code, with a cutoff of 450 eV (the middle of a smooth one), 3 × 3 k-points centred on Γ, Gaussian smearing of 0.15 eV extrapolated to zero, and a dipole correction. Spin is collinear, with a free moment. Each site and saddle is converged to 0.03 eV/Å on DFT's own forces, and each saddle's DFT curvature along its path is negative or nearly zero, unless a doubt says otherwise. Forces had an SCF tolerance of 1e-6 eV an atom, which is looser than the default. Each energy had the default, and the program's search for lower electronic states.", "PBEsol": "Converged in the same way at its own lattice constant (-0.4%), with a cutoff of 420 eV. Its points began at r²SCAN+rVV10's, and it had no search of its own for other sites or paths.", "RPBE": "Converged in the same way at its own lattice constant (+1.4%), with a cutoff of 420 eV. Its points began at r²SCAN+rVV10's, and it had no search of its own for other sites or paths.", "search": "The learned potential PET-MAD-S v1.6.0 and then PET-OMAD-S v1.0.0, corrected to this case's 31 r²SCAN+rVV10 points, proposed the structures. From 13 unlike places it found 2 sites and traced 5 paths between sites, and 2 exchanges with one surface atom, of which DFT followed the lowest if it came within about 0.6 eV of the hops. Every energy here is DFT's, but which sites a saddle joins, and the stability of each point in other directions, rest on that corrected potential.", "left_out": "The energies have no zero-point or thermal part, and no spin–orbit coupling. The cell is neutral, and the surface has no defects but those named."}, "known_errors": ["No measurement on a strained, capped, alloyed or partly covered metal was compared. Against 87 measured barriers on flat faces, mostly of metals, r²SCAN+rVV10's median error is 26% (0.08 eV), more often too high than too low, which misses our mark of 20%. Between cases that share an adatom or a substrate and differ by over 0.1 eV, it has the right order in 169 of 186 pairs, with a mean error of 47% of the mean difference. The measurements have errors too, and those of different laboratories sometimes differ severalfold. On the 67 that all three have, the median errors are 25% in r²SCAN+rVV10, 26% in PBEsol and 19% in RPBE.", "Against 26 measured adsorption energies of metal atoms, nearly all on metals, r²SCAN+rVV10's median error is 26% (0.53 eV; always guessing the measured median gives 15%), and it binds too strongly in 21. That misses our mark of 10%.", "A harder search from other starts, begun on another potential, was made for 24 random cases of this sort. It changed none of 31 barriers by over 0.03 eV, and 2 more had a value in only one of the searches. Rearranged structures are only met by chance, and it met one over 0.1 eV below the usual search's lowest in 1 of those cases. In one its lowest site was 1.6 eV (20%) higher.", "In 15 random cases on flat metals, two more layers with a finer k-mesh and more vacuum changed barriers by a mean of 0.01 eV (2% of their mean size) and at most 0.03 eV, and adsorption energies by a mean of 0.04 eV (1% or less of their mean size) and at most 0.14 eV. In 1 case the larger cell gave no barrier. In one more the two cells' lowest sites were unlike structures, 2.8 eV apart.", "In 11 random cases on flat metals, a wider cell changed barriers by a mean of 0.01 eV (3% of their mean size) and at most 0.07 eV, and adsorption energies by a mean of 0.04 eV (1% of their mean size) and at most 0.11 eV. In one more the two cells' lowest sites were unlike structures, 1.1 eV apart."], "meanings": "An adsorption energy is from the clean slab and the free atom, and is negative where the atom binds. A barrier for hopping is the highest saddle on the lowest route that was found from the adatom's lowest site to a copy of it, less that site's energy. A structure counts as rearranged, and not as a site, if an atom of the slab has left its place, or if the adatom lies over 2 Å below where it would touch the slab from above (by covalent radii). In an exchange the adatom takes a surface atom's place, and that atom becomes the adatom. Its barrier also counts from the lowest site.", "energies_eV": {"barrier for hopping, in the easiest direction": {"r²SCAN+rVV10": 1.288, "PBEsol": 1.327, "RPBE": 1.266}, "barrier for exchange with a surface atom": {"r²SCAN+rVV10": 1.576, "PBEsol": 1.447, "RPBE": 1.429}, "adsorption energy": {"r²SCAN+rVV10": -4.833, "PBEsol": -5.826, "RPBE": -4.718}, "energy after an exchange, from the adatom's lowest site": {"r²SCAN+rVV10": -1.013}}, "agreement_between_methods": ["The barrier for hopping spans 0.061 eV among these 3 methods, or 5% of their mean size.", "The adsorption energy spans 1.108 eV among these 3 methods, or 22% of their mean size.", "Of the easiest hop and exchange, the easiest hop is lower in r²SCAN+rVV10, PBEsol and RPBE.", "They agree on the sign of each energy that more than one of them gives."], "rates_per_second": {"about": "At 25, 100, 250 and 400 °C, for crossing one copy of that saddle from the site that its barrier counts from, by transition-state theory with no tunnelling or recrossing. Every method takes r²SCAN+rVV10's prefactors, which treat the adatom alone, on a held slab, as a quantum harmonic oscillator. The prefactors haven't been checked against measurements, and an error of 0.1 eV in a barrier changes a rate 49-fold at 25 °C and 5.6-fold at 400 °C.", "hopping, in the easiest direction": {"prefactor": "7.1e12, 7.0e12, 6.9e12, 6.9e12 (from vibrations of 3.9, 4.7 and 5.9 THz at the site, and 3.4 and 4.8 THz across the saddle)", "r²SCAN+rVV10": "1.2e-9, 2.8e-5, 2.7e0, 1.6e3", "PBEsol": "2.6e-10, 8.4e-6, 1.1e0, 8.0e2", "RPBE": "2.8e-9, 5.6e-5, 4.4e0, 2.3e3", "fastest_over_slowest": "11, 6.7, 3.9, 2.9"}, "exchange with a surface atom": {"prefactor": "7.1e12, 7.0e12, 6.9e12, 6.9e12 (assumed to be that for hopping in the easiest direction, so these rates may be tenfold off or more)", "r²SCAN+rVV10": "1.6e-14, 3.6e-9, 4.5e-3, 1.1e1", "PBEsol": "2.5e-12, 2.0e-7, 7.9e-2, 1.0e2", "RPBE": "5.0e-12, 3.5e-7, 1.2e-1, 1.4e2", "fastest_over_slowest": "3.1e2, 97, 26, 13"}}, "routes_in_r²SCAN+rVV10": {"barrier for hopping, in the easiest direction": "Routes of this height span the whole plane. On the corrected potential one of them has 2 moves, of 3.1 and 2.6 Å, and advances by (5.7, 0.0) Å.", "barrier for exchange with a surface atom": "On the corrected potential the Al atom that is pushed out ends 3.5 Å from where the adatom was."}, "sites_and_saddles_in_r²SCAN+rVV10": {"lowest site": {"place": "a long bridge (the lattice's own site)", "nearest_neighbours_A": "1 Ta at 2.43, 1 Al at 2.53, 2 Ta at 2.58", "height_over_the_clean_slab's_outermost_atom_A": 1.35, "most_displaced_atom_of_the_slab": "Ta, by 0.43 Å", "adatom's_Bader_charge_e": -1.05, "adatom's_Hirshfeld_moment_muB": 0.0, "change_in_the_work_function_eV": -0.23, "atoms_around_the_adatom_A": "Mo 0.00 0.00 0.00; Ta -1.10 -1.56 -1.51; Al 1.18 1.68 -1.48; Ta -1.67 1.39 -1.38; Ta 1.87 -1.11 -1.38; Ta 0.05 0.07 -3.57"}, "saddle of the hop": {"energy_over_the_lowest_site_eV": 1.288, "place": "a short bridge", "nearest_neighbours_A": "1 Ta at 2.41", "height_over_the_clean_slab's_outermost_atom_A": 1.77, "most_displaced_atom_of_the_slab": "Al, by 0.30 Å", "adatom's_Bader_charge_e": -0.79, "adatom's_Hirshfeld_moment_muB": 1.94, "cell's_moment_muB": 1.63, "change_in_the_work_function_eV": -0.33, "adatom's_rough_share_of_the_motion_along_the_path": 0.92, "atoms_around_the_adatom_A": "Mo 0.00 0.00 0.00; Ta -1.47 0.11 -1.91; Al 1.45 -0.06 -2.04; Ta -0.42 -2.50 -1.73; Ta 0.49 2.51 -1.78; Ta 2.41 -2.69 -1.87; Ta -2.37 2.82 -1.78"}, "saddle of the exchange": {"energy_over_the_lowest_site_eV": 1.576, "nearest_neighbours_A": "1 Ta at 2.50, 2 Ta at 2.53", "height_over_the_clean_slab's_outermost_atom_A": 1.01, "most_displaced_atom_of_the_slab": "Al, by 1.69 Å, with its neighbours 1 Mo at 2.55, 1 Ta at 2.63, 1 Ta at 2.71, 1 Ta at 2.72 Å", "adatom's_Bader_charge_e": -0.85, "adatom's_Hirshfeld_moment_muB": -0.38, "cell's_moment_muB": 0.39, "change_in_the_work_function_eV": -0.05, "adatom's_rough_share_of_the_motion_along_the_path": 0.48, "atoms_around_the_adatom_A": "Mo 0.00 0.00 0.00; Ta -1.30 -1.83 -1.10; Ta -2.00 1.08 -1.12; Ta 1.68 -1.53 -1.12; Al 1.46 2.08 0.18; Ta -0.19 -0.26 -3.21; Ta 3.60 1.07 -1.16; Ta -0.20 3.75 -1.16"}, "end of the exchange": {"energy_over_the_lowest_site_eV": -1.013, "nearest_neighbours_A": "1 Al at 2.58, 2 Ta at 2.70, 2 Ta at 2.72, 1 Ta at 2.73, 1 Ta at 2.77", "height_over_the_clean_slab's_outermost_atom_A": -0.08, "most_displaced_atom_of_the_slab": "Al, by 2.50 Å, with its neighbours 1 Mo at 2.58, 1 Ta at 2.62, 2 Ta at 2.89 Å", "place": "in the place of the atom that it pushed out", "adatom's_Bader_charge_e": -0.96, "adatom's_Hirshfeld_moment_muB": 0.0, "change_in_the_work_function_eV": -0.03, "atoms_around_the_adatom_A": "Mo 0.00 0.00 0.00; Al 1.00 1.41 1.92; Ta 0.87 -2.55 -0.01; Ta -2.70 -0.03 -0.01; Ta 2.72 0.05 0.04; Ta -0.86 2.58 0.04; Ta -0.94 -1.33 -2.19; Ta 0.97 1.38 -2.19; Ta -1.90 1.37 -2.26; Ta 1.93 -1.33 -2.26; Ta -1.98 -2.80 0.04; Ta 2.03 2.87 0.00"}, "other site 1": {"energy_over_the_lowest_site_eV": 0.475, "place": "0.2 Å from a long bridge (the lattice's own site)", "nearest_neighbours_A": "2 Ta at 2.47, 1 Ta at 2.67", "height_over_the_clean_slab's_outermost_atom_A": 1.61, "most_displaced_atom_of_the_slab": "Al, by 0.19 Å", "adatom's_Bader_charge_e": -0.79, "adatom's_Hirshfeld_moment_muB": 0.0, "change_in_the_work_function_eV": -0.25, "atoms_around_the_adatom_A": "Mo 0.00 0.00 0.00; Ta -1.13 -1.30 -1.78; Ta 0.85 1.50 -1.78; Ta 1.77 -1.25 -1.56; Al -1.94 1.37 -1.49; Ta -0.16 0.11 -4.00"}}, "clean_surface": {"work_function_eV": {"r²SCAN+rVV10": 4.56, "PBEsol": 4.51, "RPBE": 4.29}, "top_layer's_d_band_centre_from_the_Fermi_level_eV": {"r²SCAN+rVV10": {"Ta": 1.15}}}, "free_atom": {"moment_muB": {"r²SCAN+rVV10": 6.0, "PBEsol": 6.0, "RPBE": 6.0}}, "run_times": ["r²SCAN+rVV10 relaxation of a bulk metal in the DFT code (1 atoms): 12 s on 8 vCPUs (AMD EPYC).", "r²SCAN+rVV10 relaxation of a clean slab (64 atoms): 933 s on 16 vCPUs (AMD EPYC).", "search for sites and paths on the learned potential PET-MAD-S v1.6.0 (65 atoms): 654 s on 8 vCPUs (AMD EPYC).", "r²SCAN+rVV10 single points that steer the search in the DFT code, 6 runs (65 atoms): 300 to 958 s each on 16 vCPUs (AMD EPYC, Intel Xeon).", "search for sites and paths on the learned potential PET-OMAD-S v1.0.0, corrected to the DFT points so far, 2 runs (65 atoms): 227 to 475 s each on 8 vCPUs (AMD EPYC).", "r²SCAN+rVV10 points that settle a minimum, and its search for lower states, in the DFT code, 3 runs (65 atoms): 1,432 to 1,578 s each on 16 vCPUs (AMD EPYC).", "r²SCAN+rVV10 points that settle a saddle, and its search for lower states, in the DFT code, 3 runs (65 atoms): 1,785 to 1,981 s each on 16 vCPUs (AMD EPYC).", "r²SCAN+rVV10 single point of a clean slab, with the search for lower states, in the DFT code (64 atoms): 1,104 s on 16 vCPUs (Intel Xeon).", "r²SCAN+rVV10 states of a free atom in the DFT code (1 atoms): 25 s on 8 vCPUs (AMD EPYC).", "r²SCAN+rVV10 single points for the adatom's vibrations in the DFT code, 2 runs (65 atoms): 838 to 1,738 s each on 16 vCPUs (Intel Xeon 6975P-C, Intel Xeon Platinum 8488C).", "PBEsol relaxation of a bulk metal in the DFT code (1 atoms): 8 s on 8 vCPUs (AMD EPYC).", "PBEsol relaxation of a clean slab, 2 runs (64 atoms): 34 to 476 s each on 16 vCPUs (AMD EPYC).", "PBEsol single point of a clean slab, with the search for lower states, in the DFT code (64 atoms): 746 s on 16 vCPUs (Intel Xeon).", "PBEsol states of a free atom in the DFT code (1 atoms): 10 s on 8 vCPUs (AMD EPYC).", "PBEsol points that settle a minimum, and its search for lower states, in the DFT code (65 atoms): 642 s on 16 vCPUs (AMD EPYC).", "PBEsol points that settle a saddle, and its search for lower states, in the DFT code, 3 runs (65 atoms): 1,090 to 1,572 s each on 16 vCPUs (AMD EPYC, Intel Xeon, Intel Xeon 6975P-C).", "RPBE relaxation of a bulk metal in the DFT code (1 atoms): 9 s on 8 vCPUs (AMD EPYC).", "RPBE relaxation of a clean slab, 2 runs (64 atoms): 43 to 765 s each on 16 vCPUs (AMD EPYC, Intel Xeon).", "RPBE single point of a clean slab, with the search for lower states, in the DFT code (64 atoms): 452 s on 16 vCPUs (AMD EPYC).", "RPBE states of a free atom in the DFT code (1 atoms): 9 s on 8 vCPUs (AMD EPYC).", "RPBE points that settle a minimum, and its search for lower states, in the DFT code (65 atoms): 1,456 s on 16 vCPUs (Intel Xeon Platinum 8488C).", "RPBE points that settle a saddle, and its search for lower states, in the DFT code, 3 runs (65 atoms): 2,117 to 2,934 s each on 16 vCPUs (Intel Xeon, Intel Xeon 6975P-C)."]}